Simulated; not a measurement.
{"formula": "Ce15B8N25", "space_group": "R-3c", "property": "relaxed structure and ground state", "method": {"name": "r²SCANh", "program": "dft", "in_general": "The crystal is relaxed with density functional theory in a plane-wave PAW code, using r²SCANh, a hybrid of r²SCAN with a tenth of exact exchange, with spin. DFT starts from a learned potential's guess (PET-MAD or PET-OMat) where that lies near the starting structure, and from the starting structure too where the guess goes far. A few collinear magnetic orders are tried wherever a moment survives, and the relaxation keeps the starting symmetry unless such an order lowers it. All this is at 0 K, for perfectly ordered crystals, without zero-point energy, spin–orbit coupling, a Hubbard U or long-range dispersion forces. Here r²SCAN relaxes each crystal first and searches its magnetic orders. r²SCANh then relaxes it again on a coarser k-mesh, and its energy is corrected to the usual mesh by the change that r²SCAN shows between the two. That leaves an error of about 2 meV per atom in an insulator, and up to 20 in a metal. Where both functionals give a crystal no moments and a gap of over 0.15 eV, and r²SCAN shows that the coarser mesh displaces its structure, that is corrected in the same way.", "caveats": ["Elemental Ce has several states of the f electrons in r²SCANh, and we haven't checked that the lowest is found. So a formation energy is less sure than usual."]}, "notes": ["Ce's 4f electrons are in the valence. Functionals often place such levels poorly, and we haven't tested r²SCANh on them.", "Elemental Ce has several states of the f electrons in r²SCANh, and we haven't checked that the lowest is found. So a formation energy is less sure than usual."], "caution": "Some of these results are doubtful; see the notes after them.", "values": {"volume_Å3_per_atom": 12.73, "density_g_per_cm3": 6.9, "formation_energy_eV_per_atom": -1.619, "band_gap_eV": 0.26, "magnetic_order": "ferromagnetic", "net_spin_moment_μB_per_formula_unit": 9.0, "largest_atomic_spin_moment_μB": 0.78}, "structure": {"cell": {"a": 14.233, "c": 20.905}, "sites": [["Ce", "18e", 0.15, 0, 0.25], ["Ce", "36f", 0.0014, 0.2605, 0.8376], ["Ce", "36f", 0.0166, 0.1591, 0.0701], ["B", "12c", 0, 0, 0.1662], ["B", "36f", 0.0245, 0.4615, 0.6259], ["N", "6b", 0, 0, 0], ["N", "36f", -0.0014, 0.2093, 0.9522], ["N", "36f", 0.0102, 0.485, 0.4216], ["N", "36f", 0.0171, 0.1087, 0.8314], ["N", "36f", 0.0496, 0.4512, 0.823]], "relaxed_in": "r²SCANh", "starting_structure": "a measured one from the Crystallography Open Database", "before_relaxation": {"space_group": "R-3c", "cell": {"a": 14.5, "c": 21.155}, "sites": [["Ce", "18e", 0.1494, 0, 0.25], ["Ce", "36f", 0.0018, 0.2597, 0.8373], ["Ce", "36f", 0.0161, 0.158, 0.0719], ["B", "12c", 0, 0, 0.165], ["B", "36f", 0.029, 0.469, 0.626], ["N", "6b", 0, 0, 0], ["N", "36f", 0.003, 0.207, 0.957], ["N", "36f", 0.0077, 0.4833, 0.4203], ["N", "36f", 0.0147, 0.1063, 0.8333], ["N", "36f", 0.044, 0.453, 0.821]]}}, "measured": ["The calculation began from the structure of COD 1511691 (Gaude et al., Journal of Solid State Chemistry, 1985, doi:10.1016/0022-4596(85)90311-1)."], "notes_on_the_results": {"notes": ["Relaxed Ce₁₅B₈N₂₅: space group R-3c, 96 atoms in the primitive cell, 12.73 Å³ per atom, 6.90 g/cm³", "Neighbours: Ce1 has 8 N at 2.39 to 2.69 Å, 4 B (2 at 2.73 and 2 at 2.76 Å) and 10 Ce at 3.65 to 3.77 Å. Ce2 has 8 N at 2.28 to 2.93 Å, 5 B (3 at 2.82 to 3.01 and 2 at 3.70 to 3.92 Å) and 9 Ce at 3.59 to 3.92 Å [2 more N at 3.99 to 4.10 Å]. Ce3 has 9 N at 2.37 to 3.03 Å, 5 B (3 at 2.91 to 2.97 and 2 at 3.78 to 3.92 Å) and 9 Ce at 3.59 to 3.92 Å. B1 and B2 have 3 N at 1.44 to 1.48 Å. N1 has 6 Ce at 2.61 Å. N2 and N3 have 1 B at 1.46 to 1.48 Å and 5 Ce at 2.44 to 2.92 Å. N4 has 1 B at 1.44 Å and 5 Ce (2 at 2.28 to 2.39 and 3 at 2.69 to 2.85 Å). N5 has 1 B at 1.44 Å and 5 Ce (3 at 2.37 to 2.56 and 2 at 2.93 to 3.03 Å).", "Formation energy: −1.619 eV per atom, from double hcp Ce (space group P6_3/mmc, ferrimagnetic in the lowest state that our search found in r²SCANh; r²SCANh puts this form 228 meV per atom lower than fcc Ce), α-rhombohedral B (space group R-3m) and N₂ molecules.", "Magnetism: ferromagnetic, with a net moment of 9.00 μB per formula unit (μ₀M = 0.172 T). The pairs that N bridges at over 140° are Ce–N–Ce at 5.11 to 5.45 Å (154 to 180°). The moments within atomic spheres, whose radii are about 0.4 of each atom's shortest bond and so grow with it, are Ce1 0.48, Ce2 0.40, Ce3 0.78, N1 −0.06 μB. This order is the lowest that a search in r²SCAN found from 80 collinear starts. r²SCAN ranked the orders without a gap, which changes the couplings, so an order that wasn't tried in r²SCANh may lie lower. r²SCANh didn't give both parallel and opposed spins in states that can be compared, so no energy between orders is given.", "r²SCANh began from r²SCAN's result, and ran on a coarser k-mesh. r²SCAN makes this crystal a metal, unlike r²SCANh, so it can't correct the energy for that mesh, which may leave it off by a few meV per atom.", "r²SCAN had relaxed the crystal to 12.73 Å³ per atom.", "The first relaxation, in r²SCAN, ended with no gap, so r²SCANh was also started from the starting structure. That start ended within 4 meV per atom of the first, which is too near to rank them on these k-meshes. The first one's result is given.", "Band gap (r²SCANh): 0.26 eV on the run's own k-mesh. The search for edges between its points didn't find this state of the orbitals again, so the gap may be smaller."], "on_the_method": {"caveats": ["The search for edges between its points didn't find this state of the orbitals again, so the gap may be smaller."]}}, "run_times": {"this_calculation": ["The learned potential PET-MAD, first guess at the structure, which DFT may not use (96 atoms): 20 s on 4 vCPUs (AMD EPYC).", "r²SCAN single point, 29 runs (96 atoms): from 1.9 min (4 k-points, spin-polarised) to 69 min (72 k-points, spin-polarised) on 16 vCPUs, summing to 7.3 h.", "r²SCAN single point, 141 runs (96 atoms, spin-polarised): from 3.6 min to 4.1 h (both of those: 32 k-points, light settings) on 32 vCPUs, summing to 226 h.", "r²SCAN relaxation, 2 runs (96 atoms, 50 k-points): 12 min (8 steps) and 2.8 h (spin-polarised, 9 steps) on 16 vCPUs.", "r²SCAN relaxation (96 atoms, 50 k-points, spin-polarised, 12 steps): 8.9 h on 32 vCPUs (AMD EPYC).", "r²SCAN single point, with its SCF unconverged, 137 runs (96 atoms, spin-polarised): from 7.8 min (3×3×3 k-mesh) to 2.4 h (32 k-points, light settings) on 16 vCPUs, summing to 90 h.", "r²SCAN single point, with its SCF unconverged, 6 runs (96 atoms, spin-polarised): from 54 min (80 k-points) to 4.1 h (108 k-points) on 32 vCPUs, summing to 16 h.", "r²SCAN relaxation, with its SCF unconverged, 3 runs (96 atoms, 50 k-points, spin-polarised): 31 min to 1.9 h each on 16 vCPUs (AMD EPYC), summing to 4.0 h.", "r²SCAN relaxation, out of memory (96 atoms, 50 k-points, spin-polarised): 20 s on 32 vCPUs (AMD EPYC).", "r²SCAN single point, out of memory, 3 runs (96 atoms, spin-polarised): from 2 s (80 k-points) to 11 s (108 k-points) on 32 vCPUs (AMD EPYC), summing to 21 s.", "r²SCAN+U single point, 10 runs (96 atoms): from 5.1 min (32 k-points, light settings) to 66 min (32 k-points, spin-polarised, light settings) on 16 vCPUs, summing to 3.1 h.", "r²SCAN+U single point, 88 runs (96 atoms, spin-polarised): from 8.3 min to 4.4 h (both of those: 32 k-points, light settings) on 32 vCPUs, summing to 189 h.", "r²SCAN+U search for the lowest filling of the orbitals (96 atoms, 4 k-points, spin-polarised, light settings): 24 min on 32 vCPUs (AMD EPYC).", "r²SCAN+U search for the lowest filling of the orbitals (96 atoms, 4 k-points, spin-polarised, light settings): 30 min on 16 vCPUs (Intel Xeon).", "r²SCAN+U single point, with its SCF unconverged, 32 runs (96 atoms, spin-polarised): from 16 min (3×3×3 k-mesh) to 2.1 h (32 k-points, light settings) on 16 vCPUs, summing to 36 h.", "r²SCAN+U single point, with its SCF unconverged, 60 runs (96 atoms, spin-polarised): from 28 min (32 k-points, light settings) to 4.2 h (108 k-points) on 32 vCPUs, summing to 58 h.", "r²SCAN+U single point, out of memory, 5 runs (96 atoms, spin-polarised): from 2 s (80 k-points) to 13 s (108 k-points) on 32 vCPUs, summing to 37 s.", "r²SCANh single point, 5 runs (96 atoms, 4 k-points, spin-polarised): 46 min to 2.1 h each on 32 vCPUs, summing to 6.1 h.", "PBEsol+U single point, 5 runs (96 atoms, 4 k-points, spin-polarised): 1.8 min to 2.1 h each on 16 vCPUs, summing to 4.0 h.", "PBEsol+U single point (96 atoms, 4 k-points, spin-polarised): 58 min on 32 vCPUs (AMD EPYC).", "PBEsol+U search for the lowest filling of the orbitals, with its SCF unconverged, 4 runs (96 atoms, 4 k-points, spin-polarised, light settings): 8.8 to 11 min each on 4 vCPUs, summing to 41 min.", "r²SCANh single point, with its SCF unconverged, 10 runs (96 atoms, 4 k-points, spin-polarised): 14 to 62 min each on 32 vCPUs, summing to 5.9 h.", "PBEsol+U single point, with its SCF unconverged, 7 runs (96 atoms, 4 k-points, spin-polarised): 4.2 to 81 min each on 16 vCPUs, summing to 7.1 h.", "r²SCANh relaxation, 2 runs (96 atoms, 4 k-points, spin-polarised): 3.6 h (8 steps) and 4.5 h (7 steps) on 32 vCPUs.", "PBEsol+U search for the lowest filling of the orbitals (96 atoms, 4 k-points, spin-polarised, light settings): 66 min on 16 vCPUs (AMD EPYC).", "r²SCANh relaxation, with its SCF unconverged (96 atoms, 4 k-points, spin-polarised): 17 min on 32 vCPUs (AMD EPYC).", "r²SCAN single point with band energies, 2 runs (96 atoms, 108 k-points, spin-polarised): 32 min (bands at 11 k-points) and 50 min (bands at 32 k-points) on 16 vCPUs (Intel Xeon).", "PBEsol+U single point, stopped by an error (96 atoms, 4 k-points, spin-polarised): 33 min on 16 vCPUs (Intel Xeon).", "r²SCANh single point with band energies (96 atoms, 4 k-points, bands at 3 k-points, spin-polarised): 54 min on 32 vCPUs (Intel Xeon).", "Together these used 19151 vCPU-hours."]}}